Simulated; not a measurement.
{"formula": "GdTbAg2Se4", "space_group": "Cmm2", "property": "magnetic ground state among collinear orders", "method": {"name": "r²SCAN", "program": "our DFT code", "known_error": "On compounds whose moments are Gd's in our tests, it told rightly whether a magnet has a net moment or is an antiferromagnet in 74 of 88, and gave a net moment to 14 of the 68 antiferromagnets. Its competing phases and elements may have used any of our builds. Put on one zero, their energies agreed within 0.13 meV per atom in nine of ten, but about one magnetic run in fifty ended in another state."}, "notes": ["The moments are spins alone, and a site's is that within a sphere whose radius is about 0.4 of its atom's shortest bond.", "Tb is calculated as trivalent, with its 4f electrons held in the core, so their moment and levels are left out. Its PAW file is pslibrary's, regenerated with an added f projector that was set by agreement with VASP.", "The gap in r²SCAN is typically 20 to 30% too narrow, by our tests."], "caution": "Some of these results are doubtful; see the notes after them.", "structure": {"cell": {"a": 9.616, "b": 9.623, "c": 4.311}, "sites": [["Ag", "4c", 0.25, 0.25, 0], ["Gd", "2a", 0, 0, 0.2173], ["Tb", "2b", 0, 0.5, 0.7839], ["Se", "4d", 0.2029, 0, 0.7251], ["Se", "4e", 0, 0.2992, 0.2739]], "relaxed_in": "r²SCAN", "starting_structure": "a calculated one from the Open Quantum Materials Database"}, "values": {"magnetic_order_without_the_4f_moments_of_Tb": "antiferromagnetic", "kind_of_order_is_decided_in_this_method": true, "net_moment_without_the_4f_moments_of_Tb_μB_per_formula_unit": 0.0, "site_moments_without_the_4f_moments_of_Tb_μB": {"Gd": [6.98, -6.98]}, "list_of_orders": [{"order": "the ground state's order (spins opposed in all of the Gd–Gd pairs at 4.31 Å and half at 6.80 Å)", "energy_meV_per_magnetic_atom": -1.3}, {"order": "spins opposed in all of the Gd–Gd pairs at 4.31 Å and all at 6.80 Å", "energy_meV_per_magnetic_atom": -1.3}, {"order": "spins opposed in all of the Gd–Gd pairs at 4.31 Å and none at 6.80 Å", "energy_meV_per_magnetic_atom": -1.0}, {"order": "spins opposed in none of the Gd–Gd pairs at 4.31 Å and half at 6.80 Å", "energy_meV_per_magnetic_atom": -0.3}, {"order": "parallel spins", "energy_meV_per_magnetic_atom": 0}]}, "ground_state": {"method": "r²SCAN", "program": "our DFT code", "energy_above_hull_meV_per_atom": 0}, "notes_on_the_results": {"notes": ["By their coarse meshes of k-points, the list's energies can be several meV off.", "Spins are opposed in all of the Gd–Gd pairs at 4.31 Å. The spins form alternating (111) layers, 3.6 Å apart.", "This is the lowest state found from six collinear starts. The list's distances and energies, per Gd, are from rougher runs with fewer k-points, on the structure relaxed from parallel spins. With the full k-points, and relaxed only where that promised a gain, this state lies 1.2 meV per Gd below parallel spins. Relaxing this order promised next to no gain, so its structure is the one to which the parallel start relaxed. The list leaves out further states, from −0.1 up."]}}